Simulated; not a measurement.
{"property": "migration barrier, by several methods", "host": "HfO2", "host_structure": "monoclinic", "defect": "interstitial Br", "charge": 1, "unpaired_electrons": 0, "definition": "The highest point of the lowest path that was found on which the guest can travel without end in at least one direction, counted from the defect's lowest form (a form is a relaxed local minimum), at a fixed charge and spin. As for diffusion in equilibrium, the path needn't pass through that form, though a guest that starts there has to get out of it first. The guest may take a host atom's site while that atom stays beside it (within 3.3 Å for the lowest form, unless the path has a lower one, and about 4.7 Å on the way, or 0.3 Å more in the larger cell). It leaves out the energy to form the defect, and any trapping at others. That path is r²SCAN's, for travel within the (1 0 0) plane. A rough first look in r²SCAN tried the charges +1 and −1. This one was taken as the lowest of those over part of the gap. It needn't be the stable one at a given Fermi level.", "in_every_method": "The structures are r²SCAN's, in fixed supercells on the host's r²SCAN lattice, and the other methods' values are at those. A method shares the doubts of those that it builds on. There is no zero-point, thermal or spin–orbit term, and the two functionals have no added dispersion term. The values are for supercells with no spin polarisation, and a state with opposite moments on two parts of the defect can be lower. A charged cell has a uniform background, and no correction, which would nearly cancel in a barrier.", "check_against_measurements": "The only measured barriers of interstitials in oxides were of H, Li and He in TiO₂, SnO₂ and In₂O₃. The methods agreed far better with each other than with those. The search can miss a lower form or path, which no later method would mend, and a measured barrier can include trapping or be along a harder direction.", "methods": [{"method": "r²SCAN", "program": "dft", "how": "Plane-wave PAW DFT, on the host's r²SCAN lattice, with the supercell fixed and all atoms free. Forms were relaxed from many starts and joined by climbing-image elastic bands, in r²SCAN at 420 eV, in 96 sites with one mean-value k-point. The search then went on from its low forms and hops in 240 sites with the Γ point. In all it took 200 relaxations and 142 bands in r²SCAN. r²SCAN's barrier is from single points on the deciding structures, at 520 eV with one mean-value k-point. Those runs were made earlier, and aren't among the times below.", "known_error": "It missed 5 measured barriers in oxides by 0.42 eV on average (at worst 1.16 too low).", "barrier_eV": 1.71}, {"method": "HSE06", "program": "dft", "how": "r²SCAN's value, plus the change from r²SCAN to HSE06 in self-consistent single points, in 96 sites at 520 eV with one mean-value k-point.", "known_error": "It missed 5 measured barriers in oxides by 0.44 eV on average (at worst 1.17 too low).", "barrier_eV": 1.69}, {"method": "RPA+ on r²SCAN's orbitals", "program": "dft", "how": "r²SCAN's value, plus the change from r²SCAN to exact exchange with random-phase correlation and a local short-range correction, evaluated once on r²SCAN's orbitals. That is for the whole cell of 96 sites at 500 eV, without the cores' correlation, at the one k-point (½, ½, 0).", "known_error": "It missed 5 measured barriers in oxides by 0.47 eV on average (at worst 1.16 too low). Another k-point moved its change by up to 0.24 eV in a test with a small gap, and by 0.03 or less in four others.", "barrier_eV": 1.78, "each_run_with_its_scf": ["64.6 minutes on 60 vCPUs, with 39 GiB", "62.6 minutes on 60 vCPUs, with 39 GiB"]}, {"method": "RPA+ on HSE06's orbitals", "program": "dft", "how": "HSE06's value, plus the change from HSE06 to exact exchange with random-phase correlation and a local short-range correction, evaluated once on HSE06's orbitals. That is for the whole cell of 96 sites at 500 eV, without the cores' correlation, at the one k-point (½, ½, 0).", "known_error": "It missed 5 measured barriers in oxides by 0.47 eV on average (at worst 1.16 too low). Other k-points moved its change by up to 0.05 eV in five hops in Si and Ge.", "barrier_eV": 1.78, "each_run_with_its_scf": ["62.9 minutes on 60 vCPUs, with 61 GiB", "97.2 minutes on 60 vCPUs, with 61 GiB"]}, {"method": "CCSD(T) embedded in RPA+", "program": "dft", "how": "The value in RPA+ on HSE06's orbitals, plus the change when coupled cluster with singles, doubles and perturbative triples replaces it for a region around the defect, in the same cell and at the same k-point. It keeps about 8 to 11 virtual natural orbitals for each occupied one, with an MP2 correction for more. The rest of the crystal stays in RPA+.", "known_error": "It missed 5 measured barriers in oxides by 0.46 eV on average (at worst 1.13 too low). A larger region or more virtual orbitals moved it by up to 0.03 eV in five simple closed-shell hops.", "why_null": "It wasn't run, since a region of whole shells, with all the nearest neighbours of the atoms that change, would have over about 48 occupied orbitals, the limit that was set for these machines' memory.", "barrier_eV": null}], "structures": {"about": "r²SCAN's places in the smaller cell, in Å, of the atoms near the change, at the minimum and then at the saddle, where like atoms are paired by nearness. The saddle needn't lie beside the minimum, so the arrows needn't show a single hop, and an atom's periodic image may be nearer to the guest than the place that is shown.", "unit_cell_ang": [[5.114, 0.0, 0.0], [0.0, 5.182, 0.0], [-0.871, 0.0, 5.223]], "supercell_ang": [[-1.741, 0.0, 10.446], [9.357, 0.0, 5.223], [-0.871, 10.363, 5.223]], "atoms": ["Br 0.00 0.00 0.00 → 0.31 0.53 1.99", "O -0.20 1.34 2.19 → -0.25 2.22 2.11", "Hf 0.77 0.27 3.72 → 0.12 -0.21 4.52", "O -0.51 1.55 4.66 → -0.54 1.61 4.58", "O -0.44 -1.77 0.76 → -0.57 -1.69 0.77", "O 1.48 -1.26 5.05 → 1.54 -1.39 5.23", "O 0.44 1.77 -0.76 → 0.44 1.69 -0.70", "O -0.87 -0.93 3.27 → -1.11 -1.12 3.26", "Hf 1.21 2.44 1.16 → 1.41 2.64 0.95", "O -1.24 -1.55 5.79 → -1.09 -1.36 5.80", "O 2.34 1.32 2.70 → 2.64 1.60 2.50", "O 1.92 1.27 5.32 → 1.82 1.17 5.33", "Hf -1.86 -0.08 1.70 → -2.03 -0.40 1.45", "O 1.87 -1.32 2.42 → 1.88 -1.37 2.50", "O -0.46 3.59 0.72 → -0.26 3.95 0.48", "Hf 1.86 0.07 -1.70 → 1.69 0.25 -1.52", "O -0.88 4.23 3.38 → -0.91 4.34 3.38", "O 0.19 -1.34 -2.18 → 0.00 -0.93 -1.88", "O -2.85 1.33 2.82 → -2.76 1.23 2.74", "Hf -2.07 2.80 4.17 → -2.08 2.82 4.07", "O 2.40 -1.37 -0.19 → 2.28 -1.22 -0.09", "O -2.41 1.37 0.19 → -2.33 1.20 0.12", "O 1.89 3.87 2.50 → 1.87 4.04 2.45", "Hf -1.22 -2.45 -1.16 → -1.22 -2.39 -1.11", "O -0.88 0.93 7.18 → -0.83 0.96 7.09", "O 2.76 1.23 0.08 → 2.85 1.29 0.00", "O -2.76 -1.23 -0.08 → -2.92 -1.33 -0.16", "Hf -1.67 4.97 1.52 → -1.63 4.98 1.51", "Hf 3.46 -0.23 1.49 → 3.41 -0.14 1.54", "Hf 0.36 2.37 6.34 → 0.38 2.44 6.33", "Hf 0.32 -2.81 6.27 → 0.42 -2.86 6.39"]}, "run_times": ["r²SCAN single point, in the DFT code, 2 runs (97 atoms): 13 to 18 s each on 16 vCPUs (AMD EPYC).", "HSE06 single point, in the DFT code, 2 runs (97 atoms): 99 to 103 s each on 16 vCPUs (AMD EPYC).", "RPA+ single point on r²SCAN's orbitals, in the DFT code, 2 runs (97 atoms): 3,758 to 3,878 s each on 60 vCPUs (Intel Xeon).", "RPA+ single point on HSE06's orbitals, in the DFT code, 2 runs (97 atoms): 3,772 to 5,833 s each on 60 vCPUs (Intel Xeon)."]}